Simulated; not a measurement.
{"formula": "CaPd2Sb2", "space_group": "P4/nmm", "property": "relaxed structure and formation energy", "method": {"name": "r²SCAN", "program": "dft", "known_error": "On compounds other than oxides and halides in our tests, it missed measured formation enthalpies by 0.06 eV per atom and volumes by 1.6% on average. Its competing phases and elements may have used any of our builds. Put on one zero, their energies agreed within 0.13 meV per atom in nine of ten, but about one magnetic run in fifty ended in another state."}, "notes": ["A learned potential took the relaxation's first steps, and DFT finished it. No distortion of lower symmetry was looked for, except any that an order of spins or orbitals brings, so the crystal may be unstable against one.", "The values with spin–orbit coupling rest on a further run, with no atom moved. All the others leave it out.", "The hull is built from a list of measured and predicted phases of these elements, in the same method. Most of those were relaxed by a learned potential and then loosely by DFT, which in a few left the potential's cell as it was.", "In our tests the cohesive energies of 22 transition metals missed by 0.4 eV per atom on average, and a compound carries its elements' errors in proportion.", "The states at the Fermi level are averaged over about 0.1 eV.", "A label such as Pd1 counts that element's sites, in the structure's order.", "The formation energy is relative to fcc Ca, fcc Pd (ferromagnetic in r²SCAN, unlike the real metal; the moments lower that metal by about 10 meV per Pd atom) and rhombohedral Sb."], "caution": "Some of these results are doubtful; see the notes after them.", "values": {"formation_energy_eV_per_atom": -0.751, "energy_above_hull_meV_per_atom": 29, "cohesive_energy_eV_per_atom": 3.83, "band_gap_eV": 0.0, "states_at_fermi_level_per_eV_per_atom": 0.42, "unenhanced_sommerfeld_coefficient_mJ_per_K2_per_mol_of_atoms": 0.98, "density_g_per_cm3": 7.29, "volume_Å3_per_atom": 22.63, "magnetic_order": "none", "formation_energy_with_spin_orbit_eV_per_atom": -0.745, "band_gap_with_spin_orbit_eV": 0.0, "states_at_fermi_level_with_spin_orbit_per_eV_per_atom": 0.42, "dimensions_of_bonding": 3, "is_polar": false, "nearest_neighbours_Å": {"Pd–Sb": 2.59, "Ca–Pd": 3.41}, "neighbours": {"Ca": "8 Pd (4 at 3.41 and 4 at 3.54 Å) and 8 Sb (4 at 3.42 and 4 at 3.69 Å) [1 more Sb at 3.95 Å]", "Pd1": "4 Sb at 2.68 Å, 4 Pd at 3.22 Å and 4 Ca at 3.41 Å", "Pd2": "5 Sb (1 at 2.59 and 4 at 2.70 Å) and 4 Ca at 3.54 Å", "Sb1": "4 Pd at 2.70 Å, 4 Sb at 3.22 Å and 4 Ca at 3.69 Å [distorted cuboctahedron]", "Sb2": "5 Pd (1 at 2.59 and 4 at 2.68 Å) and 4 Ca at 3.42 Å [1 more Ca at 3.95 Å]"}, "lowest_mixture_of_other_formulas": [{"formula": "CaPdSb", "space_group": "Pnma", "share_of_atoms": 0.6, "formation_energy_eV_per_atom": -1.014, "structure_is_from": "the Materials Project"}, {"formula": "PdSb", "space_group": "P6_3/mmc", "share_of_atoms": 0.4, "formation_energy_eV_per_atom": -0.429, "structure_is_from": "the Materials Project"}], "energy_above_that_mixture_meV_per_atom": 29}, "structure": {"origin_choice": 2, "cell": {"a": 4.559, "c": 10.885}, "sites": [["Ca", "2c", 0.25, 0.25, 0.2335], ["Pd", "2a", 0.75, 0.25, 0], ["Pd", "2c", 0.25, 0.25, 0.6325], ["Sb", "2b", 0.75, 0.25, 0.5], ["Sb", "2c", 0.25, 0.25, 0.8705]], "relaxed_in": "r²SCAN", "before_relaxation": {"source": "a calculated one from the Alexandria database", "space_group": "P4/nmm", "origin_choice": 2, "cell": {"a": 4.628, "c": 10.807}, "sites": [["Ca", "2c", 0.25, 0.25, 0.2334], ["Pd", "2a", 0.75, 0.25, 0], ["Pd", "2c", 0.25, 0.25, 0.6319], ["Sb", "2b", 0.75, 0.25, 0.5], ["Sb", "2c", 0.25, 0.25, 0.8721]]}}, "notes_on_the_results": {"notes": ["Learned potentials relaxed some other structures of this formula and put them higher, and DFT didn't calculate them, so one may still be lower. The nearest is in space group I4/mmm, and is estimated to lie about 20 meV per atom higher.", "The relaxed crystal is itself among the listed phases, one built by analogy with a form of SrPd₂Sb₂.", "No lower state came from starting with parallel or opposed spins."]}, "run_times": {"relaxation_and_ground_state": ["The learned potential PET-MAD, first guess at the structure, which DFT may not use (10 atoms): 14 s on 4 vCPUs (AMD EPYC).", "r²SCAN single point, 8 runs: from 11 s (10 atoms, 144 k-points, light settings) to 37 s (20 atoms, 72 k-points, spin-polarised, light settings) on 4 vCPUs, summing to 2.9 min.", "r²SCAN single point, 2 runs (20 atoms, 72 k-points, spin-polarised, light settings): 16 to 21 s each on 16 vCPUs (AMD EPYC).", "r²SCAN relaxation (10 atoms, 192 k-points, 5 steps): 10 s on 16 vCPUs (AMD EPYC).", "r²SCAN single point with band energies (10 atoms, 196 k-points, bands at 121 k-points): 33 s on 16 vCPUs (AMD EPYC).", "r²SCAN single point with density of states (10 atoms, 147 k-points, 1,176-point k-mesh for the density of states): 8 s on 16 vCPUs (AMD EPYC).", "r²SCAN+SOC single point with density of states (10 atoms, 147 k-points, 1,176-point k-mesh for the density of states): 74 s on 16 vCPUs (AMD EPYC).", "Together these used 56 vCPU-minutes."]}}